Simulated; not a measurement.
{"formula": "Ba4Au3Ge20", "space_group": "Pm-3n", "property": "relaxed structure and ground state", "method": {"name": "r²SCAN+D3", "program": "dft", "in_general": "The crystal is relaxed with density functional theory in a plane-wave PAW code, using r²SCAN+D3, with spin. That is r²SCAN, a meta-GGA functional, with the D3(BJ) correction for dispersion forces. DFT starts from a learned potential's guess (PET-MAD or PET-OMat) where that lies near the starting structure, and from the starting structure too where the guess goes far. A few collinear magnetic orders are tried wherever a moment survives, and the relaxation keeps the starting symmetry unless such an order lowers it. All this is at 0 K, for perfectly ordered crystals, without zero-point energy, spin–orbit coupling or a Hubbard U. D3 adds an attraction between pairs of atoms, whose strength goes by their elements and their numbers of neighbours. It is used with Becke–Johnson damping and without its three-body term. D4 has one, but its pair terms differ too, since they depend on charges and have other fitted numbers. In the binding between layers, chains or molecules, that difference outweighed the triples in about half of 38 crystals that we compared. For some elements the pairs' strength can change abruptly with the number of neighbours, which put steps of up to 75 meV per atom in the energies of their measured crystals as we scaled the cells. Such steps turned up with Cr, Mn, Fe, Co, Ni, Ge, Mo, Tc, Ru, Pd, In, Sn, W, Re, Tl and Pb, though seldom with some of them."}, "notes": ["The dispersion term of r²SCAN+D3 can change abruptly with an atom's number of neighbours. As we scaled measured crystals' cells, this put steps of up to 5 meV per atom in the energies of some with Ge. We didn't check this crystal or its elements' references for such a step. One could make its cell and energy wrong."], "values": {"volume_Å3_per_atom": 23.2, "density_g_per_cm3": 6.87, "formation_energy_eV_per_atom": -0.373, "band_gap_eV": 0.0, "magnetic_order": "none"}, "structure": {"cell": {"a": 10.78}, "sites": [["Ba", "2a", 0, 0, 0], ["Ba", "6c", 0.25, 0, 0.5], ["Au", "6d", 0.25, 0.5, 0], ["Ge", "16i", 0.1833, 0.1833, 0.1833], ["Ge", "24k", 0, 0.1168, 0.3084]], "relaxed_in": "r²SCAN+D3", "starting_structure": "a calculated one from the Materials Project", "before_relaxation": {"space_group": "Pm-3n", "cell": {"a": 11.004}, "sites": [["Ba", "2a", 0, 0, 0], ["Ba", "6c", 0.25, 0, 0.5], ["Au", "6d", 0.25, 0.5, 0], ["Ge", "16i", 0.1831, 0.1831, 0.1831], ["Ge", "24k", 0, 0.1167, 0.3086]]}}, "notes_on_the_results": {"notes": ["Relaxed Ba₄Au₃Ge₂₀: space group Pm-3n, 54 atoms in the primitive cell, 23.20 Å³ per atom, 6.87 g/cm³", "Neighbours: Ba1 has 20 Ge (8 at 3.42 and 12 at 3.56 Å). Ba2 has 20 Ge (8 at 3.62, 8 at 4.01 and 4 at 4.18 Å) and 4 Au at 3.81 Å. Au has 4 Ge at 2.51 Å and 4 Ba at 3.81 Å. Ge1 has 4 Ge (1 at 2.49 and 3 at 2.50 Å), 4 Ba (1 at 3.42 and 3 at 4.01 Å) and 3 Au at 4.01 Å [9 more Ge at 3.95 to 4.04 Å]. Ge2 has 3 Ge (2 at 2.50 and 1 at 2.52 Å), 1 Au at 2.51 Å and 4 Ba (1 at 3.56, 2 at 3.62 and 1 at 4.18 Å) [11 more Ge at 4.02 to 4.13 Å].", "Formation energy: −0.373 eV per atom, from bcc Ba (space group Im-3m), fcc Au (space group Fm-3m) and Ge (space group Fd-3m).", "Magnetism: no moments survive from a start with parallel spins.", "Band gap (r²SCAN+D3): none, so it is a metal. Its Fermi level lies about 0.1 eV below a gap of about 0.5 eV, with 2 holes between them for every 54 atoms. The density of states at the Fermi level, averaged over about 0.1 eV, is 0.28 per eV per atom."]}, "run_times": {"this_calculation": ["The learned potential PET-MAD, first guess at the structure, which DFT may not use (54 atoms): 13 s on 4 vCPUs (AMD EPYC).", "r²SCAN+D3 single point, 4 runs (54 atoms): from 22 s (32 k-points, light settings) to 42 s (3×3×3 k-mesh, spin-polarised) on 16 vCPUs, summing to 2.3 min.", "r²SCAN+D3 relaxation (54 atoms, 32 k-points, 4 steps): 38 s on 16 vCPUs (Intel Xeon).", "r²SCAN+D3 single point with band energies (54 atoms, 54 k-points, bands at 19 k-points): 61 s on 16 vCPUs (Intel Xeon).", "s-dftd3, D3 dispersion energies at several volumes (54 atoms): 1 s on 4 vCPUs (AMD EPYC).", "Together these used 64 vCPU-minutes."]}}